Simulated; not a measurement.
{"formula": "YZrSi2", "space_group": "Pmc2_1", "property": "Bader charges", "method": {"name": "r²SCAN, with Bader's analysis of the density", "program": "our DFT code", "known_error": "In our tests on over 100 crystals, our DFT code's and VASP's mean charges of an element differed by 0.01 e in the median, and by about 0.3 e at most, in perchlorates, where our DFT code's match a calculation with all the electrons."}, "notes": ["A Bader charge is not an oxidation state: in a salt it's usually smaller, and in an alloy it also counts how the atoms share the space.", "Our own script averages the atoms' charges, and gives any maximum of the density on a bond between two like atoms of a non-metal or metalloid to those atoms.", "Electrons between the atoms, as in an electride, count as an atom's unless the density has a maximum there."], "values": {"mean_charges_e": {"Y": 1.51, "Zr": 1.26, "Si": -1.38}, "mean_basin_volumes_Å3": {"Y": 15.3, "Zr": 17.2, "Si": 22.8}}, "structure": {"cell": {"a": 3.783, "b": 5.532, "c": 7.47}, "sites": [["Y", "2a", 0, 0.1285, 0], ["Zr", "2b", 0.5, 0.373, 0.3577], ["Si", "2a", 0, 0.3901, 0.6373], ["Si", "2b", 0.5, 0.1283, 0.7141]], "relaxed_in": "r²SCAN", "starting_structure": "a calculated one from the Alexandria database"}, "ground_state": {"method": "r²SCAN", "program": "our DFT code", "energy_above_hull_meV_per_atom": 70, "magnetic_order": "none"}, "run_times": {"this_property": ["Our DFT code, r²SCAN single point with Bader charges (8 atoms, 560 k-points): 37 s on 4 vCPUs (Intel Xeon)."]}}